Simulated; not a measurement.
{"material": "amorphous Si₄O₅N₂", "defect": "Nb in place of Si", "method": "These results are calculated by density functional theory, in the hybrid HSE06 unless a key names another functional. The film is modelled by 6 periodic cells, with no surface, which were chosen from 32 for a low energy, a wide gap and few dangling bonds. First learned NEP potentials quenched them from the melt at about 4 K/ps and a chosen density, with springs against gas molecules, and the learned PET-MAD-S 1.6 annealed those. r²SCAN then aged each by keeping whichever of over 100 local disturbances lowered it, and r²SCAN+rVV10 relaxed it to zero stress. Plain r²SCAN then relaxed its atoms once more. Each site is a random Si atom of a cell. The film only relaxes about the defect, and isn't melted or annealed with it, so an impurity that was there during growth may be bonded otherwise. Our plane-wave PAW DFT code relaxed each charge at fixed volume and spin, first in r²SCAN (500 eV) from distorted starts and from the neighbouring charges' structures, and then in HSE06 (450 eV) from the best of those, at the k-point (¼, ¼, ¼), with Γ too for the band edges. Spin–orbit coupling and zero-point motion are left out. Charged cells have Kumagai and Oba's correction, and vertical levels that of Gake et al., both in our own code, with the film's dielectric constants from perturbation theory in r²SCAN, at Γ in one to three of its cells.", "known_error": "In our tests, mostly on vacancies, H and main-group guests in oxides and nitrides, a site's thermodynamic level in HSE06 moved by 0.05 eV in VASP at the same structures (root mean square), by 0.2 in a cell four times as large, and by 0.2 with 60% more starts, which moved a mean of six sites by 0.1. Most hardly moved, and a few by 1 eV or more. Those starts moved HSE06's vertical levels by 0.4 eV, and formation energies in both HSE06 and r²SCAN by 0.2, apart from two sites in Si₃N₄. Where we compared them, HSE06's gaps of such cells lay from about 1.5 eV under measured ones (SiO₂ and AlN) to about 1 over (Nb₂O₅), so whether a level near an edge is in a real film's gap isn't settled.", "check_against_measurements": "We found no measured level of an identified defect in an amorphous nitride. In HSE06, eleven vertical levels in amorphous oxides were 0.9 eV from measured absorption, photoemission and detrapping energies (root mean square), which misses our bar of 0.6, though an absorption also has the attraction that these leave out. The error in a change was 1.2 eV, against 2.1 for predicting none. HSE06's thermodynamic levels in two silicate glasses failed against redox potentials in melts: under 80% of pairs were in order, and changes were worse than predicting none. A melt compensates each charge and these cells don't, and the errors follow the defect's charge, by about 1 eV for each unit.", "warnings": ["Some of these results are doubtful; see the notes after them."], "definitions": "A level is the Fermi level at which two relaxed charges are equal in energy, whatever barrier lies between them. A vertical level keeps the atoms of its first charge, and has no attraction between electron and hole. Each method's edges are its own highest filled and lowest empty levels of the same cell with nothing added. They can be tail states, and they and the film's own traps can lie on the miscoordinated atoms that a fast quench leaves. U is the level at which a charge gains an electron less that at which it loses one. It is given only at sites where every carrier is on or beside the defect, and the spin on the Nb changes in both steps with no bond between anions made or broken, so its mean needn't be the difference of the mean levels. A carrier counts as spread if under about half of it lies in a sphere of 15 atoms' volume. So small a cell can't hold a shallow, hydrogen-like state. A state with no unpaired electron is spin-restricted. Each method has its own state of each charge, which is the lowest that it found, except that one with a spread carrier has to be 0.7 eV lower to count, and one with a carrier trapped elsewhere 0.5 eV. Charges that weren't tried can be lower, as the film itself can trap further carriers. A bond is any contact within 0.45 Å of the covalent radii's sum that no third atom bridges at over 80°. Formation energies have the Fermi level at the method's own valence edge, and exchange atoms with bcc Nb and Si. They leave out what the glass itself gained, where undoing the defect shows a gain. If the Nb held all the change, its formal valence would be the charge plus 4. An atom's spin or share is that in its Voronoi cell.", "charges_tried": ["+1", "0", "−1"], "site": "3 of 6", "place_angstrom": [4.74, 7.85, 0.46], "bonds_of_the_Si_that_was_there_in_r2scan": "O at 1.61, O at 1.61, O at 1.62, O at 1.63 Å", "the_host_cells_atoms_by_number_of_bonds_in_r2scan": {"N": {"2": 1, "3": 19}, "O": {"2": 49, "3": 1}, "Si": {"4": 40}}, "structure_before_relaxing_made_from_the_r2scan_host": {"lattice_angstrom": [[11.6, 0.267, -0.137], [0.267, 11.379, 0.111], [-0.137, 0.111, 11.269]], "positions_angstrom": {"N1": [10.66, 8.31, 9.76], "N2": [6.32, 10.65, 8.86], "N3": [9.03, 11.58, 1.66], "N4": [0.38, 2.73, 5.43], "N5": [5.75, 4.04, 0.46], "N6": [9.39, 2.13, 3.01], "N7": [0.46, 5.58, 5.05], "N8": [8.71, 9.1, 3.46], "N9": [8.63, 5.84, 7.69], "N10": [0.14, 0.65, 1.58], "N11": [6.67, 2.21, 2.33], "N12": [10.75, 4.31, 6.97], "N13": [6.75, 9.85, 6.01], "N14": [4.08, 11.04, 10.7], "N15": [3.14, 1.03, 8.37], "N16": [11.04, 7.17, 7.24], "N17": [11.23, 8.55, 4.75], "N18": [7.51, 11.49, 4.0], "N19": [1.23, 5.93, 2.29], "N20": [3.11, 2.29, 5.88], "O21": [8.53, 3.52, 9.01], "O22": [10.58, 6.41, 0.52], "O23": [11.06, 1.41, 7.45], "O24": [10.73, 4.4, 2.2], "O25": [3.9, 9.74, 8.29], "O26": [10.17, 6.84, 2.97], "O27": [8.75, 8.47, 7.62], "O28": [2.94, 11.08, 1.73], "O29": [3.9, 3.63, 8.17], "O30": [2.16, 3.85, 3.79], "O31": [10.66, 10.77, 3.22], "O32": [3.96, 5.94, 7.03], "O33": [4.07, 2.56, 1.99], "O34": [8.33, 3.08, 0.31], "O35": [1.47, 10.13, 3.6], "O36": [3.3, 7.2, 0.8], "O37": [1.34, 1.04, 10.48], "O38": [1.55, 10.59, 7.69], "O39": [4.62, 1.1, 4.02], "O40": [4.81, 9.13, 1.45], "O41": [5.85, 6.69, 0.59], "O42": [3.05, 4.59, 0.67], "O43": [1.83, 1.27, 3.64], "O44": [1.87, 7.54, 6.35], "O45": [5.56, 0.97, 6.52], "O46": [10.76, 10.06, 7.71], "O47": [6.25, 8.66, 4.02], "O48": [3.63, 11.07, 6.06], "O49": [3.56, 2.44, 10.71], "O50": [9.65, 4.41, 4.5], "O51": [1.16, 6.38, 10.83], "O52": [8.02, 4.45, 2.36], "O53": [11.61, 11.2, 5.51], "O54": [8.81, 10.16, 10.03], "O55": [7.75, 1.23, 9.98], "O56": [11.31, 10.87, 10.62], "O57": [6.25, 4.62, 7.84], "O58": [5.22, 0.18, 1.65], "O59": [1.4, 2.96, 7.97], "O60": [4.95, 8.57, 10.26], "O61": [7.26, 5.57, 10.06], "O62": [10.77, 5.58, 9.39], "O63": [6.6, 7.23, 6.44], "O64": [3.04, 6.22, 4.48], "O65": [4.67, 5.67, 9.63], "O66": [4.3, 8.2, 5.75], "O67": [10.1, 9.19, 1.02], "O68": [8.22, 11.56, 7.68], "O69": [10.29, 2.01, 10.48], "O70": [8.93, 7.15, 5.3], "Si71": [2.94, 1.07, 10.08], "Si72": [4.12, 3.39, 0.61], "Si73": [5.16, 1.51, 2.57], "Si74": [10.22, 0.91, 2.2], "Si75": [3.32, 6.95, 5.93], "Si76": [3.11, 10.95, 7.59], "Si77": [11.1, 5.98, 1.97], "Si78": [7.33, 9.91, 4.32], "Si79": [1.48, 0.11, 2.59], "Si80": [4.7, 5.01, 8.13], "Si81": [7.89, 1.13, 2.8], "Si82": [7.65, 4.85, 8.64], "Si83": [8.73, 2.47, 10.25], "Si84": [4.25, 1.02, 5.56], "Si85": [11.66, 11.25, 7.12], "Si86": [5.82, 5.58, 10.8], "Si87": [10.34, 5.67, 7.84], "Si88": [5.88, 8.44, 5.6], "Si89": [10.32, 8.54, 8.07], "Si90": [9.41, 10.02, 2.23], "Si91": [8.19, 7.19, 6.76], "Si92": [10.2, 9.68, 10.7], "Si93": [9.71, 7.88, 4.1], "Si94": [9.41, 3.85, 3.0], "Si95": [1.88, 2.52, 4.67], "Si96": [2.24, 5.98, 0.85], "Si97": [0.07, 2.6, 7.14], "Si98": [2.92, 2.53, 7.57], "Si99": [11.06, 4.46, 5.28], "Si100": [11.49, 0.99, 10.96], "Si101": [11.18, 6.78, 10.39], "Si102": [7.14, 3.5, 1.34], "Si103": [1.76, 5.41, 3.88], "Si104": [6.72, 11.09, 7.17], "Si105": [0.36, 7.08, 5.94], "Si106": [4.88, 10.02, 9.55], "Si107": [7.88, 11.23, 9.26], "Si108": [11.73, 10.12, 4.33], "Si109": [4.36, 10.63, 1.11], "Nb110": [4.74, 7.85, 0.46]}}, "gap_in_hse06_ev": 5.06, "gap_in_r2scan_ev": 4.09, "levels": [{"charges": "+1/0", "above_valence_edge_in_hse06_ev": 1.61, "below_conduction_edge_in_hse06_ev": 3.45, "above_valence_edge_in_r2scan_ev": 1.11}, {"charges": "0/−1", "above_valence_edge_in_hse06_ev": 2.75, "below_conduction_edge_in_hse06_ev": 2.31, "above_valence_edge_in_r2scan_ev": 1.87}], "vertical_levels": [{"from_charge": "+1", "to_charge": "0", "above_valence_edge_in_hse06_ev": 2.7, "below_conduction_edge_in_hse06_ev": 2.36}, {"from_charge": "0", "to_charge": "+1", "above_valence_edge_in_hse06_ev": 0.52, "below_conduction_edge_in_hse06_ev": 4.55}, {"from_charge": "0", "to_charge": "−1", "above_valence_edge_in_hse06_ev": 4.64, "below_conduction_edge_in_hse06_ev": 0.42}], "u_by_charge_in_hse06_ev": {"0": 1.15}, "states_in_hse06": [{"charge": "+1", "unpaired_electrons": 0, "lowest_of_the_charges_tried_at_fermi_levels": "below 1.61 eV", "formation_energy_in_r2scan_ev": 0.74, "correction_included_in_hse06_ev": 0.59, "bonds_of_the_added_Nb": "O at 1.80, O at 1.80, O at 1.93, O at 2.00 Å", "unpaired_electrons_tried_in_either_method": [0], "starts": {"HSE06": 1, "r²SCAN": 12}, "largest_force_ev_per_angstrom": 0.011, "relaxed_positions_of_atoms_that_moved_over_0.15_angstrom": {"N3": [9.0, 11.37, 1.76], "N9": [8.75, 5.9, 7.81], "N10": [0.01, 0.54, 1.6], "N11": [6.52, 2.0, 2.29], "N14": [4.17, 11.75, 10.75], "N15": [3.0, 1.15, 8.32], "N18": [7.24, 11.43, 3.82], "N19": [1.25, 6.02, 2.41], "N20": [3.01, 2.19, 5.79], "O22": [10.79, 6.43, 0.48], "O25": [3.88, 9.89, 8.73], "O28": [2.8, 11.13, 1.63], "O29": [4.04, 3.6, 7.9], "O31": [10.69, 11.13, 3.76], "O33": [3.86, 2.07, 1.43], "O34": [8.15, 2.98, 0.31], "O35": [1.43, 10.02, 3.49], "O36": [3.67, 7.37, 1.43], "O37": [1.23, 1.18, 10.51], "O38": [1.52, 10.52, 8.2], "O39": [4.38, 0.84, 4.05], "O40": [7.18, 9.08, 1.43], "O41": [6.06, 6.69, 0.47], "O42": [3.14, 4.78, 0.94], "O45": [5.44, 0.88, 6.46], "O48": [3.51, 10.92, 6.3], "O49": [3.17, 2.98, 10.4], "O51": [1.44, 6.76, 11.05], "O52": [7.86, 4.31, 2.41], "O53": [12.21, 11.02, 5.74], "O58": [5.06, -0.26, 1.85], "O59": [1.43, 3.13, 7.87], "O60": [5.0, 9.28, 10.97], "O62": [11.17, 5.68, 9.38], "O67": [9.86, 9.08, 0.89], "Si71": [2.74, 1.46, 9.97], "Si72": [3.96, 3.45, 0.52], "Si73": [5.6, 0.75, 3.02], "Si74": [10.18, 0.69, 2.35], "Si76": [3.02, 10.93, 7.85], "Si84": [4.05, 0.85, 5.62], "Si85": [11.79, 11.22, 7.27], "Si87": [10.48, 5.71, 7.91], "Si90": [8.69, 9.67, 1.86], "Si96": [2.43, 6.26, 1.13], "Si98": [2.89, 2.6, 7.44], "Si101": [11.47, 6.91, 10.41], "Si102": [6.98, 3.36, 1.38], "Si106": [4.9, 10.49, 9.81], "Si109": [4.14, 11.85, 1.14], "Nb110": [5.46, 8.23, 1.2]}}, {"charge": "0", "unpaired_electrons": 1, "carriers": "on or beside the defect", "lowest_of_the_charges_tried_at_fermi_levels": "above 1.61 eV and below 2.75 eV", "formation_energy_in_r2scan_ev": 1.85, "bonds_of_the_added_Nb": "O at 1.89, O at 1.89, O at 2.00, O at 2.05 Å", "atoms_with_most_spin": [{"atom": "Nb110", "spin": 0.8}], "unpaired_electrons_tried_in_either_method": [1], "starts": {"HSE06": 1, "r²SCAN": 11}, "largest_force_ev_per_angstrom": 0.022, "relaxed_positions_of_atoms_that_moved_over_0.15_angstrom": {"N3": [9.01, 11.37, 1.75], "N5": [5.62, 3.94, 0.46], "N9": [8.74, 5.89, 7.8], "N10": [0.01, 0.54, 1.6], "N11": [6.52, 1.97, 2.26], "N14": [4.16, 11.7, 10.72], "N15": [2.99, 1.14, 8.29], "N18": [7.23, 11.41, 3.8], "N20": [3.01, 2.2, 5.77], "O22": [10.75, 6.42, 0.47], "O24": [10.59, 4.47, 2.17], "O25": [3.92, 9.88, 8.65], "O28": [2.79, 11.11, 1.62], "O29": [4.04, 3.59, 7.89], "O31": [10.71, 11.14, 3.76], "O33": [3.85, 2.03, 1.39], "O34": [8.17, 2.98, 0.32], "O35": [1.43, 10.01, 3.48], "O36": [3.59, 7.34, 1.41], "O37": [1.22, 1.16, 10.49], "O38": [1.55, 10.51, 8.18], "O39": [4.38, 0.86, 4.01], "O40": [7.19, 9.13, 1.44], "O41": [6.05, 6.58, 0.6], "O42": [3.11, 4.73, 0.92], "O43": [1.7, 1.21, 3.59], "O45": [5.46, 0.91, 6.42], "O48": [3.52, 10.94, 6.25], "O49": [3.17, 2.94, 10.37], "O51": [1.4, 6.7, 11.03], "O52": [7.83, 4.28, 2.42], "O53": [12.23, 11.01, 5.73], "O54": [8.84, 10.14, 9.87], "O58": [5.04, -0.29, 1.83], "O59": [1.43, 3.13, 7.84], "O60": [5.13, 9.2, 10.82], "O62": [11.14, 5.66, 9.38], "O67": [9.87, 9.08, 0.89], "Si71": [2.75, 1.42, 9.94], "Si72": [3.96, 3.42, 0.48], "Si73": [5.59, 0.72, 2.99], "Si74": [10.18, 0.68, 2.35], "Si76": [3.05, 10.92, 7.81], "Si79": [1.36, 0.03, 2.55], "Si84": [4.07, 0.87, 5.59], "Si85": [11.81, 11.2, 7.26], "Si90": [8.67, 9.66, 1.84], "Si96": [2.42, 6.22, 1.11], "Si98": [2.9, 2.6, 7.42], "Si101": [11.44, 6.88, 10.41], "Si102": [6.96, 3.34, 1.36], "Si106": [4.93, 10.41, 9.8], "Si109": [4.13, 11.81, 1.1], "Nb110": [5.42, 8.24, 1.23]}}, {"charge": "−1", "unpaired_electrons": 0, "carriers": "on or beside the defect", "lowest_of_the_charges_tried_at_fermi_levels": "above 2.75 eV", "formation_energy_in_r2scan_ev": 3.72, "correction_included_in_hse06_ev": 0.06, "bonds_of_the_added_Nb": "O at 1.87, O at 1.89, O at 1.91, O at 2.08, Si at 2.63 Å", "unpaired_electrons_tried_in_either_method": [0, 2], "starts": {"HSE06": 1, "r²SCAN": 19}, "largest_force_ev_per_angstrom": 0.033, "relaxed_positions_of_atoms_that_moved_over_0.15_angstrom": {"N3": [8.91, 11.44, 1.77], "N6": [9.25, 2.11, 2.94], "N10": [-0.04, 0.57, 1.64], "N14": [4.04, 11.2, 10.71], "N18": [7.3, 11.53, 4.01], "O22": [10.75, 6.41, 0.49], "O25": [4.0, 9.73, 8.44], "O28": [2.76, 11.14, 1.64], "O29": [4.01, 3.56, 8.07], "O31": [10.65, 11.14, 3.75], "O35": [1.39, 10.04, 3.49], "O36": [3.62, 7.34, 1.42], "O38": [1.6, 10.5, 8.12], "O39": [4.43, 1.09, 4.01], "O40": [7.09, 9.21, 1.44], "O41": [6.01, 6.62, 0.49], "O42": [3.12, 4.81, 0.73], "O48": [3.56, 11.01, 6.2], "O49": [3.37, 2.6, 10.72], "O51": [1.38, 6.79, 11.04], "O53": [12.17, 11.04, 5.72], "O54": [8.82, 10.18, 9.85], "O58": [5.03, 0.16, 1.69], "O60": [5.3, 8.92, 10.62], "O62": [11.12, 5.69, 9.39], "O67": [9.76, 9.11, 0.89], "Si71": [2.83, 1.17, 10.13], "Si74": [10.08, 0.73, 2.37], "Si76": [3.12, 10.91, 7.77], "Si79": [1.34, 0.07, 2.57], "Si85": [11.84, 11.21, 7.27], "Si87": [10.46, 5.72, 7.9], "Si90": [8.61, 9.75, 1.88], "Si96": [2.43, 6.26, 1.08], "Si101": [11.41, 6.92, 10.43], "Si106": [4.96, 10.2, 9.66], "Si109": [4.19, 10.59, 1.09], "Nb110": [5.45, 8.28, 1.16]}}], "notes_on_the_results": {"warnings": ["HSE06 often shares a hole between two O in silica, as at five of our six sites of Al there, where spin resonance finds it on one."]}}